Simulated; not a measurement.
{"formula": "YbNb(PO4)2", "space_group": "C2/m", "property": "plasma frequency and Fermi velocity", "method": {"name": "r²SCAN", "program": "The DFT code and BoltzTraP2 26.3.1", "known_error": "In our tests on 28 metals, its plasma frequencies missed the measured ones by 13% in the median and were mostly too high, most of all in the magnets Fe and FeSn, at 1.7 and 2.6 times the measured."}, "notes": ["BoltzTraP2 interpolated the bands from 1050 irreducible k-points. The sums over the Fermi surface are at 300 K, without spin–orbit coupling. The plasma frequency is Drude's, unscreened. All electrons are taken to have one mean free path λ, which isn't calculated. Correlations that make electrons heavier are left out.", "These are the figures of the magnetic order that is given, and can change much with that order.", "The remaining notes are on the crystal's structure and ground state.", "r²SCAN binds trivalent Yb too weakly, by about 0.6 eV for each Yb atom beyond its usual error, and divalent YbCl₂ by 0.4, in our tests against measurement. It also puts Yb's filled 4f levels too high, which narrows the gap of a compound of divalent Yb or closes it.", "r²SCAN can give a metal moments that are too large, or that the real one lacks, and can choose the wrong order."], "caution": "The crystal's structure or ground state is in some doubt; see the notes after the results.", "structure": {"cell": {"a": 8.088, "b": 5.359, "c": 7.082, "beta": 91.77}, "sites": [["Yb", "2a", 0, 0, 0], ["Nb", "2c", 0, 0, 0.5], ["P", "4i", 0.3598, 0, 0.7379], ["O", "4i", 0.2421, 0, 0.5623], ["O", "4i", 0.2743, 0, 0.9236], ["O", "8j", 0.032, 0.2607, 0.2746]], "relaxed_in": "r²SCAN", "starting_structure": "a calculated one from the Alexandria database"}, "values": {"plasma_frequency_eV": 0.44, "rms_fermi_velocity_1e5_m_per_s": 0.33, "resistivity_times_mean_free_path_1e-16_ohm_m2": 117, "lowest_plasma_frequency_eV": 0.24, "highest_plasma_frequency_eV": 0.54, "resistivity_times_mean_free_path_along_best_axis_1e-16_ohm_m2": 79.4, "resistivity_times_mean_free_path_along_worst_axis_1e-16_ohm_m2": 239, "spin_polarisation_of_current_percent": 100}, "ground_state": {"method": "r²SCAN", "program": "dft", "energy_above_hull_meV_per_atom": 84, "magnetic_order": "ferrimagnetic", "kind_of_order_is_decided_in_this_method": false}, "notes_on_the_results": {"notes": ["The plasma frequency is 0.54 eV along b, 0.49 at 4° from a and 0.24 at 4° from the normal to the ab plane, with a root mean square of 0.44.", "The resistivity times λ is 79.4 × 10⁻¹⁶ Ω m² along b, 114 at 2° from a and 239 at 2° from the normal to the ab plane, with a harmonic mean of 117.", "The mean plasma frequency is 0.44 eV for the majority spin and 0.00 eV for the minority spin, which add in squares. In these sums the two spins have 0.89 and 0.00 states per eV and atom. With one relaxation time, the current's spin polarisation is 100%, in favour of the majority spin.", "The remaining notes are on the crystal's structure and ground state.", "The magnetic order is undecided, since the lowest states are too close to rank with confidence.", "The ground state's Fermi level lies about 0.2 eV below a gap of about 0.3 eV, with 1 hole between them for every 12 atoms.", "With an open 4f shell on Yb, the crystal may really have a gap: in our tests r²SCAN left none in NaYbS₂, to which HSE06 gave 2.2 eV."]}, "run_times": {"this_property": ["r²SCAN single point with band energies, 5 runs (12 atoms, 576 k-points, spin-polarised): from 33 s (bands at 134 k-points) to 92 s (bands at 320 k-points) on 16 vCPUs (Intel Xeon), summing to 4.7 min.", "BoltzTraP2, band interpolation and Boltzmann transport, 3 runs (12 atoms, 5 bands): from 3 s (134 irreducible k-points) to 6 s (1,050 irreducible k-points) on 4 vCPUs (Intel Xeon), summing to 12 s.", "Together these used 76 vCPU-minutes."]}}